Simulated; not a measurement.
{"formula": "Cs2NaErCl6", "space_group": "Fm-3m", "property": "point defect", "of": {"defect": "Mg on Na's site"}, "method": {"name": "r²SCAN+rVV10 supercell at one k-point, searched from several starting structures in PBEsol, corrected for its size, and set against HSE06's band edges", "program": "VASP 6.6.1, with our DFT code for the band edges and the permittivity, and pydefect 0.10.1 for the correction"}, "notes": ["Charges from +1 to −1 were calculated, in a supercell of 50 atoms whose images lie 10.6 Å apart. There, at one mean-value k-point, away from Γ, VASP relaxed eleven defect structures with PBEsol, and then, with r²SCAN+rVV10, the best at each charge that the defect held. A relaxation stops, often at its first step in the second functional, once it is predicted to gain under 4 meV more in the first or 8 meV in the second, and that gain is counted. One that runs out of steps may have up to 50 meV left. The size correction (after Kumagai and Oba) uses a static permittivity of 7.1.", "Only the nearest neighbours are listed, so longer bonds may be left out.", "The remaining notes are on the crystal's structure and ground state.", "Er is calculated as trivalent, with its 4f electrons held in the core, so their moment and levels are left out. Its PAW file is pslibrary's, regenerated with an added f projector that was set by agreement with VASP.", "The gap in r²SCAN+rVV10 is usually too narrow, but the 4f levels that are left out, above all Pr's and Tb's, can really lie inside a wide gap, and make the real one narrower still."], "caution": "Some of these results are doubtful; see the notes after them.", "values": {"stable_charges": null, "transition_levels": null, "formation_energy_with_fermi_level_at_valence_band_top_eV": null, "formation_energy_with_fermi_level_in_mid_gap_eV": null}, "structure": {"cell": {"a": 10.59}, "sites": [["Cs", "8c", 0.25, 0.25, 0.25], ["Na", "4a", 0, 0, 0], ["Er", "4b", 0.5, 0.5, 0.5], ["Cl", "24e", 0.2555, 0, 0]], "relaxed_in": "r²SCAN+rVV10", "starting_structure": "a calculated one from the Materials Project"}, "ground_state": {"method": "r²SCAN+rVV10", "program": "our DFT code", "energy_above_hull_meV_per_atom": 0, "magnetic_order_without_4f_moments": "none"}, "notes_on_the_results": {"notes": ["The band edges are HSE06's, by our DFT code, 6.7 eV apart. Aligned by the mean electrostatic potential, HSE06's valence-band top lies 0.56 eV below r²SCAN+rVV10's, and its conduction-band bottom 0.31 eV above r²SCAN+rVV10's, whose gap is 5.85 eV with the supercell's settings. The 4f electrons of Er are held in the core, so any band edge, level or trapping that they would bring is left out. Unless it is said below, a deep level stays put while those edges move, so its depth changes by that edge's shift.", "The defect's levels aren't settled, since at a charge of −1 the whole cell rearranged. Started from the same rearrangement, the perfect supercell gains nothing that matters in PBEsol, so the rearrangement is the defect's own, and reaches too far for this cell.", "The study goes on without counting those runs of the defect, so none of the numbers below is settled. As the Fermi level rises through the gap, the defect's charge goes from +1 to 0. (+1/0) lies 5.57 eV above the valence-band top and 1.15 eV below the conduction-band bottom: its electron traps itself on a single Er (one with 6 Cl neighbours). That comes from the closed shell's own orbital, counted from the band edge, which avoids the self-interaction that spreads such a carrier. This level moves with that edge, so HSE06's shift is no part of its depth. A missing state could only deepen the donor level.", "At a charge of +1, it has 6 Cl at 2.51 to 2.61 Å, where Na had 6 Cl at 2.71 Å. At a charge of 0 the defect has the trapped electron. 89% of its orbital is on one Er. The Er's 6 bonds to Cl, of 2.57 to 2.69 Å, lengthen by between 0.06 and 0.13 Å.", "Formation energy, not settled: −1.00 eV with the Fermi level in mid-gap (−4.36 eV at the valence-band top and 1.21 eV at the conduction-band bottom), under the conditions of growth that favour the defect most, with chemical potentials, counted from the elements at 0 K, of 0.00 eV for Mg and −1.14 eV for Na, in equilibrium with elemental Mg, solid Cs₃Er₂Cl₉ (structure by analogy) and solid CsMgCl₃ from the Materials Project. Where the energy is below zero, the defect would form until it had moved the Fermi level.", "At a charge of 0 the defect can capture a hole from the valence-band top, which frees 5.57 eV. Its luminescence isn't settled, since its levels aren't, so these numbers are only for information. The atoms then move, by 4.6 amu^½ Å in mass-weighted distance, and give 0.81 eV to phonons, so the emission peaks at 4.76 eV. Of that relaxation, 0.39 eV is the correction for the cell's size, mostly for the ions' polarisation beyond it. The motion and its forces are only those within the cell. By the forces that set off that motion, the phonons' mean energy is 28 meV, and so the Huang–Rhys factor is 29. That makes the band 0.36 eV wide at half its height in the cold, and 0.51 eV at 300 K. The two states' parabolas cross 6.9 eV up, which is the classical barrier to capture without light. Any error in HSE06's gap passes into these energies.", "At a charge of −1 at least one starting structure didn't settle, or rearranged the whole cell, and is left out.", "These further numbers aren't settled. Another state at a charge of −1 isn't counted, since the whole cell rearranged. If it is counted, then by r²SCAN+rVV10's own states, at +1, 0 and −1, without the trapped one, (+1/−1) lies 0.69 eV below the conduction-band bottom."], "on_the_method": {"known_error": "Twenty donors' levels were 0.15 eV from measured ones on average, but the seven deeper than 0.1 eV were 0.4 off and the worst 1.4; formation energies were 0.5 eV off for Schottky and Frenkel pairs, nearly all in halides, and a like calculation of neutral oxygen vacancies was 0.8 eV off."}}, "run_times": {"this_property": ["Our DFT code, r²SCAN single point, 2 runs (10 atoms): 7 s (3×3×3 k-mesh) and 7 s (5×5×5 k-mesh) on 4 vCPUs (AMD EPYC).", "Our DFT code, r²SCAN single point with band energies, 3 runs (10 atoms): from 7 s (3×3×3 k-mesh, bands at 2 k-points) to 10 s (3×3×3 k-mesh, bands at 20 k-points) on 4 vCPUs (AMD EPYC), summing to 26 s.", "Our DFT code, HSE06 single point (10 atoms, 16 k-points): 16 s on 16 vCPUs (AMD EPYC).", "Our DFT code, r²SCAN DFPT Γ-point phonons, permittivity and Born charges with their ground state (10 atoms, 3×3×3 k-mesh, 4×4×4 k-mesh for the field's response in a reduced basis, 10×10×10 k-mesh for the sum of the electric susceptibility): 4.0 min on 4 vCPUs (AMD EPYC).", "pydefect, finite-size charge corrections, 19 runs: 2 to 5 s each on 4 vCPUs, summing to 54 s.", "Its runs, timed or not, include those on the perfect crystal, and any on an element, but not those behind its hull of competing phases."]}}